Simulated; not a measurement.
{"material": "amorphous N₅₄Si₄₆ at 2.994 g/cm³", "nominal_atomic_percent": {"N": 54.0, "Si": 46.0}, "how_its_cells_were_made": "Learned potentials (NEPs) cooled 6 melts of about 100 atoms (starting temperature 4400 to 5200 K) at 35 to 490 K/ps, at the stated density. Of several coolings of each, the amorphous one of lowest energy was annealed by the learned potential PET-MAD. The amorphous ones were 5 from NEP89 and 1 from the NEP fitted to PBEsol. VASP, in r²SCAN+rVV10 without spin, then relaxed each glass's atoms at 0 K. Springs hindered gas molecules from forming while it was hot. The density is an input. So fast a quench leaves far more dangling bonds than a real film has, and the composition may really crystallise or unmix.", "cell": "Number 5 of 6. One cell's values scatter about the glass's.", "atoms_in_the_cell": {"N": 54, "Si": 46}, "structure": {"method": "A learned potential's quench, last relaxed in r²SCAN+rVV10 by our DFT code.", "cubic_cell_side_angstrom": 10.434, "positions_angstrom": {"N": [[4.14, 6.97, 2.44], [0.53, 0.17, 9.29], [4.77, 5.52, 0.04], [9.91, 6.46, 6.35], [7.33, 7.48, 8.35], [5.9, 0.22, 5.58], [4.43, 9.75, 1.64], [4.83, 1.78, 0.41], [1.45, 2.58, 0.0], [6.85, 0.48, 1.75], [5.22, 1.31, 8.19], [9.5, 4.04, 0.38], [2.62, 4.55, 6.72], [8.92, 4.17, 4.92], [6.76, 5.27, 1.9], [0.55, 6.19, 1.77], [8.69, 1.59, 3.63], [5.81, 9.5, 9.67], [7.79, 10.2, 7.5], [7.28, 2.42, 6.61], [6.34, 8.21, 6.04], [4.16, 3.66, 8.7], [1.86, 8.24, 8.54], [2.08, 8.79, 2.73], [7.22, 5.54, 6.16], [8.68, 4.91, 8.47], [2.12, 1.88, 7.68], [0.63, 0.54, 3.83], [4.8, 6.22, 7.5], [1.36, 2.58, 5.29], [8.48, 9.56, 10.06], [6.31, 3.67, 4.28], [9.53, 1.33, 1.04], [2.58, 6.98, 0.42], [0.29, 8.14, 4.4], [6.72, 3.51, 9.92], [0.33, 3.32, 2.7], [4.35, 8.49, 4.35], [8.36, 6.9, 3.82], [1.12, 5.31, 4.5], [9.87, 1.17, 6.36], [2.34, 7.23, 6.13], [9.04, 6.91, 0.12], [4.38, 5.55, 4.88], [9.18, 9.25, 2.26], [3.03, 0.09, 9.72], [4.05, 9.35, 7.25], [2.83, 4.5, 2.08], [6.9, 8.06, 1.48], [1.78, 9.97, 5.89], [8.58, 9.65, 4.85], [8.84, 1.91, 8.94], [4.5, 2.76, 6.04], [0.66, 5.75, 9.14]], "Si": [[0.84, 6.83, 5.32], [5.7, 1.64, 6.54], [10.21, 5.66, 0.26], [8.48, 1.38, 7.36], [4.53, 10.23, 8.72], [8.42, 3.51, 9.51], [3.49, 2.9, 2.8], [5.8, 1.92, 1.82], [0.11, 2.75, 0.94], [7.3, 9.63, 5.95], [5.3, 2.57, 9.42], [1.12, 4.17, 5.92], [3.47, 0.74, 1.04], [1.57, 9.34, 9.82], [2.14, 6.62, 9.2], [6.97, 3.73, 2.66], [4.62, 3.79, 4.62], [1.75, 1.43, 9.31], [9.43, 0.59, 9.93], [9.06, 3.28, 3.42], [7.35, 3.86, 5.64], [6.39, 6.8, 7.02], [2.45, 8.74, 7.0], [7.32, 9.18, 8.82], [4.95, 9.24, 5.76], [1.21, 1.2, 6.37], [3.35, 3.1, 7.3], [8.65, 5.9, 5.25], [6.0, 9.52, 1.01], [6.91, 6.8, 2.75], [3.62, 5.88, 1.27], [1.29, 4.95, 2.79], [10.21, 5.25, 7.68], [1.42, 7.83, 1.38], [4.96, 6.85, 3.94], [1.36, 9.46, 4.19], [6.41, 5.12, 0.21], [1.43, 2.11, 3.64], [9.16, 8.41, 3.8], [4.09, 5.39, 8.88], [8.53, 8.38, 0.89], [7.93, 6.26, 9.37], [9.54, 0.65, 4.75], [8.53, 0.55, 2.2], [3.77, 8.63, 2.72], [3.53, 5.94, 6.3]]}}, "density": {"method": "It's an input.", "g_per_cm3": 2.99}, "pressure": {"method": "The static pressure at that density, in r²SCAN+rVV10 by our DFT code.", "known_error": "It was within 1.5 GPa of VASP's in 19 films. It depends on the quench, and isn't a prediction of a deposited film's stress.", "gpa": -1.8}, "thermal_conductivity": {"method": "Calculated by the harmonic theory of Allen and Feldman, in r²SCAN+rVV10 without spin, by our plane-wave PAW DFT code. That relaxed the cell's atoms again at its volume, to 0.003 eV/Å, and found its force constants by perturbation theory, at 500 eV and the k-point (¼, ¼, ¼). They were interpolated to 4×4×4 wavevectors, with the long-ranged forces of the Born charges. A mode's diffusivity sums its couplings to the others by the heat flux, and we gave that sum's delta function a Gaussian's standard deviation of 1.8 meV, which is four spacings of the lower half of the modes. The modes have Bose–Einstein statistics, and the structure is frozen at every temperature. Anharmonicity, the long free paths of sound waves, any electrons' heat and a film's interfaces are left out.", "known_error": "It failed its check, and can read far too low. For 17 films of silicon nitride, silicon and carbon at room temperature, it gave a median 0.7 of the measured value, and 0.4 to 1.0 for eight in ten. It told them apart no better than one constant does. Hydrogenated silicon came out at a third of the measured value, and a bulk diamond-like carbon at under a tenth. Three carbon films read 0.8 to 1.5 at room temperature, and 0.4 to 0.9 at 100 K.", "cautions": ["Some of these results are doubtful; see the notes after them."], "at_300_k_w_per_m_k": 1.5, "along_x_y_and_z_at_300_k_w_per_m_k": [1.39, 1.55, 1.56], "by_temperature_w_per_m_k": {"100 K": 0.546, "150 K": 0.896, "200 K": 1.16, "250 K": 1.36, "300 K": 1.5, "400 K": 1.69, "500 K": 1.8, "600 K": 1.87}, "notes_on_the_results": {"cautions": ["In this cell, the Bragg reflections are near or over our limit for a glass, so there may be some crystalline order.", "In this cell, halving or doubling the Gaussian changes the value at 300 K by 11%.", "In this cell, halving or doubling the Gaussian changes the value at 100 K by 25%."]}}, "dielectric_response": {"method": "Perturbation theory in r²SCAN+rVV10 by our DFT code, on a shifted 2×2×2 mesh, with the ions' part from the harmonic modes at Γ. One soft mode can dominate that part in a cell.", "known_error": "These weren't checked against measurements, and defect levels in a quenched cell's gap can inflate them. In 16 cells the electronic constant was a median 7% above that of a method in VASP, and the static one 11%.", "electronic_dielectric_constant": 4.86, "static_dielectric_constant": 8.99, "mean_born_charges_e": {"N": -2.61, "Si": 3.06}}, "run_times": ["r²SCAN+rVV10 relaxation, perturbation theory with a field and Allen–Feldman sums in our DFT code (100 atoms): 534 s on 16 vCPUs (AMD EPYC)."]}